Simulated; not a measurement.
{"formula": "RbKAg2Po2", "space_group": "P-3m1", "property": "spin–orbit splittings at the band edges", "method": {"name": "r²SCAN with spin–orbit coupling", "program": "dft", "known_error": "In our tests on 11 semiconductors with no atom heavier than tellurium, r²SCAN's split-off energies were typically 5% under the measured ones (in Carrier and Wei, arXiv:cond-mat/0403409), while its gaps are usually too narrow, and its spin splittings have had only one test against measurement (Sakano et al., arXiv:1205.3005)."}, "notes": ["The bands, and so the gap, were made self-consistent with spin–orbit coupling, with no atom moved.", "The remaining notes are on the crystal's structure and ground state.", "Nearly all the compounds of Po from which the hull is built are copies of like elements' compounds, so a missing competing phase is likelier than usual.", "Without spin–orbit coupling, the gap in r²SCAN+rVV10 of a compound of Pb, Bi or Po can be far wider than the real one, as it is in PbTe and Bi₂Te₃."], "values": {"r²SCAN_gap_without_the_coupling_eV": 0.13, "r²SCAN_gap_with_the_coupling_eV": 0.0}, "structure": {"cell": {"a": 4.926, "c": 9.748}, "sites": [["Rb", "1a", 0, 0, 0], ["K", "1b", 0, 0, 0.5], ["Ag", "2d", "1/3", "2/3", 0.2647], ["Po", "2d", "1/3", "2/3", 0.7402]], "relaxed_in": "r²SCAN+rVV10", "starting_structure": "a guess, made by putting other elements into another crystal's structure, with its cell estimated from like compounds, by learned potentials and a fit to DFT's volumes"}, "ground_state": {"method": "r²SCAN+rVV10", "program": "dft", "energy_above_hull_meV_per_atom": 2, "magnetic_order": "none"}, "notes_on_the_results": {"notes": ["With the coupling any gap is under 0.05 eV in this functional, so there are no band edges to tell of."]}, "run_times": {"this_property": ["r²SCAN single point, 2 runs (6 atoms): 4 s (75 k-points) and 8 s (243 k-points) on 4 vCPUs (Intel Xeon).", "r²SCAN single point with band energies, 2 runs (6 atoms, 196 k-points): 12 s (bands at 4 k-points) and 41 s (bands at 110 k-points) on 4 vCPUs (Intel Xeon).", "r²SCAN+SOC single point with band energies (6 atoms, 108 k-points, with a search for the band edges over many further k-points): 83 s on 16 vCPUs (Intel Xeon).", "Together these used 26 vCPU-minutes."]}}